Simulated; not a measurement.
{"formula": "Ca2BeN2", "space_group": "I4/mmm", "property": "Bader charges", "method": {"name": "r²SCAN, with Bader's analysis of the density", "program": "our DFT code", "known_error": "In our tests on over 100 crystals, our DFT code's and VASP's mean charges of an element differed by 0.01 e in the median, and by about 0.3 e at most, in perchlorates, where our DFT code's match a calculation with all the electrons."}, "notes": ["A Bader charge is not an oxidation state: in a salt it's usually smaller, and in an alloy it also counts how the atoms share the space.", "Our own script averages the atoms' charges, and gives any maximum of the density on a bond between two like atoms of a non-metal or metalloid to those atoms.", "The remaining notes are on the crystal's structure and ground state.", "The gap in r²SCAN is typically 20 to 30% too narrow, by our tests."], "values": {"mean_charges_e": {"Ca": 1.47, "Be": 1.62, "N": -2.27}, "mean_basin_volumes_Å3": {"Ca": 12.9, "Be": 2.6, "N": 22.0}}, "structure": {"cell": {"a": 3.544, "c": 11.504}, "sites": [["Ca", "4e", 0, 0, 0.3442], ["Be", "2a", 0, 0, 0], ["N", "4e", 0, 0, 0.1334]], "relaxed_in": "r²SCAN", "starting_structure": "a calculated one, made by putting other elements into a structure from the Materials Project or the Crystallography Open Database and relaxing it with the learned potential PET-OMat"}, "ground_state": {"method": "r²SCAN", "program": "our DFT code", "energy_above_hull_meV_per_atom": 0, "magnetic_order": "none"}, "run_times": {"this_property": ["Our DFT code, r²SCAN single point with Bader charges (5 atoms, 512 k-points): 5 s on 4 vCPUs (Intel Xeon)."]}}